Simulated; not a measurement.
{"formula": "Pt2Ge", "space_group": "P-62m", "property": "shifts of the vibrations at Γ with pressure", "method": {"name": "harmonic modes at Γ, from force constants by perturbation theory in r²SCAN, in cells with 2% less and more volume, with the shape and atoms relaxed", "program": "The DFT code, with our own scripts for the modes and their slopes", "known_error": "In our only test on a metal, Sb, the slope was nearly twice the measured one, while in 14 insulators without moments, half of 62 measured slopes, all under 10 cm⁻¹ per GPa, were met within 0.4."}, "notes": ["A Grüneisen parameter is −d ln ν/d ln V, and a slope is that times the frequency over the bulk modulus, both at zero pressure and 0 K.", "A line whose frequency is imaginary or zero is given no shift.", "Under 50 cm⁻¹ neither a Grüneisen parameter nor a slope counts as a value, since a small error in the forces can change them much.", "In our tests, two codes' Grüneisen parameters differed by up to 0.15 for lines above 170 cm⁻¹, and mostly by up to 0.4 for those from 90 to 150, and none under 90 was compared. For a line near 90 cm⁻¹ that pressure softens fast, they were −5.9 and −4.4.", "A negative frequency is an imaginary one.", "The k-points can move a metal's low modes far: in our tests a denser mesh raised one by half in one metal, and made a large imaginary one real in another.", "The values leave out spin–orbit coupling.", "The remaining notes are on the crystal's structure and ground state.", "A real form can lie above another if it is made at high pressure or temperature. DFT can also misrank two forms, as r²SCAN puts rutile above anatase, and hcp Co above bcc."], "caution": "Some of these results are doubtful; see the notes after them.", "values": {"highest_mode_slope_cm-1_per_GPa": null, "highest_mode_gruneisen_parameter": null, "least_gruneisen_parameter_of_modes_from_50_cm-1": null, "modes": [{"frequency_cm-1": -25, "symmetry": "A2″", "allowed_in": "infrared", "gruneisen_parameter": null, "slope_cm-1_per_GPa": null, "kinetic_energy_and_motion": "Ge 88%; stretches Pt–Ge"}, {"frequency_cm-1": 31, "symmetry": "A1″", "allowed_in": "neither Raman nor infrared", "gruneisen_parameter": null, "slope_cm-1_per_GPa": null, "kinetic_energy_and_motion": "Ge 100%; stretches Pt–Ge"}, {"frequency_cm-1": 55, "symmetry": "A2′", "allowed_in": "neither Raman nor infrared", "gruneisen_parameter": null, "slope_cm-1_per_GPa": null, "kinetic_energy_and_motion": "Pt 100%"}, {"frequency_cm-1": 62, "symmetry": "E′", "allowed_in": "Raman and infrared", "gruneisen_parameter": null, "slope_cm-1_per_GPa": null, "kinetic_energy_and_motion": "Pt 95%"}, {"frequency_cm-1": 68, "symmetry": "A1′", "allowed_in": "Raman", "gruneisen_parameter": null, "slope_cm-1_per_GPa": null, "kinetic_energy_and_motion": "Pt 100%"}, {"frequency_cm-1": 78, "symmetry": "E′", "allowed_in": "Raman and infrared", "gruneisen_parameter": null, "slope_cm-1_per_GPa": null, "kinetic_energy_and_motion": "Pt 84%, Ge 16%"}, {"frequency_cm-1": 98, "symmetry": "E″", "allowed_in": "Raman", "gruneisen_parameter": null, "slope_cm-1_per_GPa": null, "kinetic_energy_and_motion": "Pt 100%"}, {"frequency_cm-1": 100, "symmetry": "E″", "allowed_in": "Raman", "gruneisen_parameter": null, "slope_cm-1_per_GPa": null, "kinetic_energy_and_motion": "Pt 100%"}, {"frequency_cm-1": 122, "symmetry": "E′", "allowed_in": "Raman and infrared", "gruneisen_parameter": null, "slope_cm-1_per_GPa": null, "kinetic_energy_and_motion": "Pt 87%"}, {"frequency_cm-1": 127, "symmetry": "A2″", "allowed_in": "infrared", "gruneisen_parameter": null, "slope_cm-1_per_GPa": null, "kinetic_energy_and_motion": "Pt 77%, Ge 23%"}, {"frequency_cm-1": 143, "symmetry": "A2′", "allowed_in": "neither Raman nor infrared", "gruneisen_parameter": null, "slope_cm-1_per_GPa": null, "kinetic_energy_and_motion": "Pt 100%"}, {"frequency_cm-1": 146, "symmetry": "A1′", "allowed_in": "Raman", "gruneisen_parameter": null, "slope_cm-1_per_GPa": null, "kinetic_energy_and_motion": "Pt 100%"}, {"frequency_cm-1": 182, "symmetry": "A2″", "allowed_in": "infrared", "gruneisen_parameter": null, "slope_cm-1_per_GPa": null, "kinetic_energy_and_motion": "Ge 74%, Pt 26%; stretches Pt–Ge"}, {"frequency_cm-1": 213, "symmetry": "E′", "allowed_in": "Raman and infrared", "gruneisen_parameter": null, "slope_cm-1_per_GPa": null, "kinetic_energy_and_motion": "Ge 86%; stretches Pt–Ge"}, {"frequency_cm-1": 240, "symmetry": "E′", "allowed_in": "Raman and infrared", "gruneisen_parameter": null, "slope_cm-1_per_GPa": null, "kinetic_energy_and_motion": "Ge 85%; stretches Pt–Ge"}, {"frequency_cm-1": 253, "symmetry": "E′", "allowed_in": "Raman and infrared", "gruneisen_parameter": null, "slope_cm-1_per_GPa": null, "kinetic_energy_and_motion": "Ge 80%, Pt 20%; stretches Pt–Ge"}], "bulk_modulus_GPa": 190, "percent_change_of_axes_for_1_percent_of_volume": {"a": 0.26, "c": 0.47}}, "structure": {"cell": {"a": 6.724, "c": 3.558}, "sites": [["Pt", "3f", 0.3782, 0, 0], ["Pt", "3g", 0.7171, 0, 0.5], ["Ge", "1a", 0, 0, 0], ["Ge", "2d", "1/3", "2/3", 0.5]], "relaxed_in": "r²SCAN", "starting_structure": "a calculated one from the Materials Project"}, "ground_state": {"method": "r²SCAN", "program": "dft", "energy_above_hull_meV_per_atom": 69, "magnetic_order": "none"}, "notes_on_the_results": {"notes": ["The line at 31 cm⁻¹ would turn imaginary within the range of volume, so its slope holds only close to the relaxed crystal.", "If it's really a metal, free electrons largely hide the infrared lines.", "An imaginary frequency means that in r²SCAN the crystal would distort along that vibration. Moving the atoms along the vibration at 25i cm⁻¹ would lower the space group to P31m.", "No shift counts as a value, since the structure is unstable as calculated.", "Its harmonic spectrum, by frozen waves, has a mode of 24i cm⁻¹ at Γ, so the crystal may distort at 0 K, and all of this is for the undistorted structure.", "The remaining notes are on the crystal's structure and ground state.", "The crystal lies 69 meV per atom above another structure of this formula, one built by analogy with a form of Pt₂Si, in space group I4/mmm."]}, "run_times": {"this_property": ["r²SCAN relaxation in a fixed cell, 7 runs (9 atoms, 896 k-points): from 18 s (2 steps) to 32 s (4 steps) on 16 vCPUs (AMD EPYC), summing to 2.6 min.", "r²SCAN DFPT Γ-point phonons with their ground state, 3 runs (9 atoms, 896 k-points): 16 to 19 min each on 16 vCPUs (AMD EPYC), summing to 53 min.", "Together these used 15 vCPU-hours."]}}